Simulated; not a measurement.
{"formula": "Ni3(AsO4)2", "space_group": "Cmce", "property": "magnetic ground state among collinear orders", "method": {"name": "r²SCAN+U (U = 2.4 eV on Ni)", "program": "dft", "known_error": "On oxides and halides with a U in our tests, it told rightly whether a magnet has a net moment or is an antiferromagnet in 158 of 184, missed measured ordered moments by 0.3 μB on average, and gave an order to 10 of 11 that really have none. Its competing phases and elements may have used one too. Put on one zero, their energies agreed within 0.13 meV per atom in nine of ten, but about one magnetic run in fifty ended in another state."}, "notes": ["The moments are spins alone, and a site's is that within a sphere whose radius is about 0.4 of its atom's shortest bond.", "A label such as Ni1 counts that element's sites, in the structure's order.", "In our tests on oxides of divalent Mn or Ni, the gap in r²SCAN with a U was mostly too narrow, by up to 1.8 eV."], "caution": "Some of these results are doubtful; see the notes after them.", "values": {"magnetic_order": "ferrimagnetic", "kind_of_order_is_decided_in_this_method": false, "net_moment_μB_per_formula_unit": 2.0, "magnetisation_T": 0.17, "site_moments_μB": {"Ni1": 1.71, "Ni2": [1.7, -1.7], "O1": [0.08, -0.02], "O2": [0.07, -0.07], "O3": [0.06, 0.01]}, "list_of_orders": [{"order": "spins opposed in none of the Ni1–Ni2 pairs at 2.94 Å, none of the Ni2–Ni2 pairs at 2.96 Å, all of the Ni1–Ni2 pairs at 4.85 Å, all of the Ni2–Ni2 pairs at 4.86 Å and none of the Ni1–Ni1 pairs at 5.05 Å", "energy_meV_per_magnetic_atom": -4.8}, {"order": "the ground state's order (spins opposed in half of the Ni1–Ni2 pairs at 2.94 Å, none of the Ni2–Ni2 pairs at 2.96 Å, half of the Ni1–Ni2 pairs at 4.85 Å, all of the Ni2–Ni2 pairs at 4.86 Å and none of the Ni1–Ni1 pairs at 5.05 Å)", "energy_meV_per_magnetic_atom": -4.4}, {"order": "spins opposed in half of the Ni1–Ni2 pairs at 2.94 Å, none of the Ni2–Ni2 pairs at 2.96 Å, half of the Ni1–Ni2 pairs at 4.85 Å, all of the Ni2–Ni2 pairs at 4.86 Å and all of the Ni1–Ni1 pairs at 5.05 Å", "energy_meV_per_magnetic_atom": -4.0}, {"order": "spins opposed in all of the Ni1–Ni2 pairs at 2.94 Å, none of the Ni2–Ni2 pairs at 2.96 Å, none of the Ni1–Ni2 pairs at 4.85 Å, all of the Ni2–Ni2 pairs at 4.86 Å and none of the Ni1–Ni1 pairs at 5.05 Å", "energy_meV_per_magnetic_atom": -1.7}, {"order": "parallel spins", "energy_meV_per_magnetic_atom": 0}]}, "structure": {"cell": {"a": 5.929, "b": 11.277, "c": 8.177}, "sites": [["Ni", "4a", 0, 0, 0], ["Ni", "8e", 0.25, 0.1332, 0.25], ["As", "8f", 0, 0.1241, 0.6156], ["O", "8f", 0, 0.0021, 0.7487], ["O", "8f", 0, 0.2468, 0.7338], ["O", "16g", 0.2362, 0.1207, 0.5001]], "relaxed_in": "r²SCAN+U (U = 2.4 eV on Ni)", "starting_structure": "a measured one from the Crystallography Open Database"}, "ground_state": {"method": "r²SCAN+U", "program": "dft", "energy_above_hull_meV_per_atom": 0}, "notes_on_the_results": {"notes": ["By their coarse meshes of k-points, the list's energies can be several meV off.", "The magnetic order is undecided, since the lowest states are too close to rank with confidence. One of them has opposed spins and no net moment, and the values are for another. Spins are opposed in half of the Ni1–Ni2 pairs at 2.94 Å and in none of the Ni2–Ni2 pairs at 2.96 Å.", "No state is clearly lower than this one, of those found from 19 collinear starts. The list's distances and energies, per Ni, are from rougher runs with fewer k-points, on the structure relaxed from parallel spins. With the full k-points, and relaxed only where that promised a gain, this state lies 4.4 meV per Ni below parallel spins. Relaxing this order promised next to no gain, so its structure is the one to which the parallel start relaxed. The list leaves out further states, from −3.5 up."]}}